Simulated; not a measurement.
{"formula": "C22H38N2O6S2", "space_group": "P-1", "property": "Bader charges", "method": {"name": "r²SCAN+rVV10, with Bader's analysis of the density", "program": "our DFT code", "known_error": "In our tests on over 100 crystals, our DFT code's and VASP's mean charges of an element differed by 0.01 e in the median, and by about 0.3 e at most, in perchlorates, where our DFT code's match a calculation with all the electrons."}, "notes": ["Sites are numbered by element in the order of the structure's list, and are given only where an element's atoms differ by 0.05 e or more.", "A Bader charge is not an oxidation state: in a salt it's usually smaller, and in an alloy it also counts how the atoms share the space.", "Our own script averages the atoms' charges, and gives any maximum of the density on a bond between two like atoms of a non-metal or metalloid to those atoms.", "The remaining notes are on the crystal's structure and ground state.", "In a crystal of molecules, the gap in r²SCAN+rVV10 was typically 35 to 45% narrower than by G₀W₀ in our tests."], "values": {"mean_charges_e": {"C": 0.02, "H": 0.09, "O": -1.41, "N": -1.1, "S": 3.4}, "charges_of_unlike_sites_e": {"C1": -0.02, "C2": -0.01, "C3": -0.2, "C4": -0.03, "C5": -0.03, "C6": -0.03, "C7": -0.04, "C8": 0.3, "C9": -0.04, "C10": -0.04, "C11": 0.31, "H1": 0.08, "H2": 0.04, "H3": 0.03, "H4": 0.04, "H5": 0.02, "H6": 0.02, "H7": 0.03, "H8": 0.04, "H9": 0.04, "H10": 0.04, "H11": 0.01, "H12": 0.1, "H13": 0.04, "H14": 0.08, "H15": 0.04, "H16": 0.49, "H17": 0.05, "H18": 0.5, "H19": 0.05}, "mean_basin_volumes_Å3": {"C": 9.8, "H": 6.1, "O": 17.4, "N": 10.2, "S": 5.1}}, "structure": {"cell": {"a": 7.806, "b": 8.777, "c": 9.349, "alpha": 73.85, "beta": 87.59, "gamma": 74.75}, "sites": [["C", "2i", 0.0379, 0.2144, 0.2643], ["C", "2i", 0.0866, 0.9652, 0.5354], ["C", "2i", 0.1049, 0.8403, 0.6734], ["C", "2i", 0.1231, 0.8597, 0.1526], ["C", "2i", 0.1558, 0.5623, 0.2841], ["C", "2i", 0.207, 0.1458, 0.335], ["C", "2i", 0.2311, 0.0234, 0.4666], ["C", "2i", 0.2401, 0.7048, 0.2551], ["C", "2i", 0.3232, 0.2466, 0.9269], ["C", "2i", 0.3671, 0.3053, 0.6508], ["C", "2i", 0.4565, 0.2406, 0.8045], ["H", "2i", 0.0192, 0.3082, 0.1584], ["H", "2i", -0.0021, 0.897, 0.2058], ["H", "2i", 0.0284, 0.5934, 0.336], ["H", "2i", 0.0944, 0.8366, 0.0485], ["H", "2i", 0.1314, 0.539, 0.1788], ["H", "2i", 0.1841, 0.962, 0.1268], ["H", "2i", 0.2354, 0.1711, 0.9182], ["H", "2i", 0.2396, 0.4502, 0.3568], ["H", "2i", 0.2441, 0.3726, 0.9149], ["H", "2i", 0.2693, 0.7257, 0.3604], ["H", "2i", 0.2851, 0.4313, 0.6345], ["H", "2i", 0.3198, 0.1886, 0.2854], ["H", "2i", 0.2823, 0.2274, 0.6414], ["H", "2i", 0.3621, 0.9703, 0.5192], ["H", "2i", 0.39, 0.1978, 0.0366], ["H", "2i", 0.3902, 0.6664, 0.0751], ["H", "2i", 0.4617, 0.3036, 0.5616], ["H", "2i", 0.4781, 0.5355, 0.2346], ["H", "2i", 0.463, 0.8855, 0.1792], ["O", "2i", 0.2856, 0.642, 0.9119], ["O", "2i", 0.3588, 0.9022, 0.7984], ["O", "2i", 0.4372, 0.6803, 0.6777], ["N", "2i", 0.4169, 0.6588, 0.1849], ["S", "2i", 0.3127, 0.761, 0.7735]], "relaxed_in": "r²SCAN+rVV10", "starting_structure": "a measured one from the Crystallography Open Database"}, "ground_state": {"method": "r²SCAN+rVV10", "program": "our DFT code", "energy_above_hull_meV_per_atom": 108, "magnetic_order": "none"}, "notes_on_the_results": {"notes": ["The remaining notes are on the crystal's structure and ground state.", "Its volume ends 7% smaller than in the measured structure from which it began. The calculation leaves out thermal and zero-point expansion."]}, "run_times": {"this_property": ["Our DFT code, r²SCAN+rVV10 single point with Bader charges (70 atoms, 75 k-points): 36 s on 16 vCPUs (AMD EPYC)."]}}